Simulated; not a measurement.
{"material": "HfPd₃ on CdSe(0001)", "family": "metallic compounds on III–V and II–VI semiconductors", "design": {"semiconductor": "CdSe", "face": "(0001)", "contact": "HfPd3"}, "name": "HfPd₃ on CdSe(0001)", "semiconductor": "CdSe", "semiconductor_face": "(0001)", "contact": "HfPd3", "contact_structure": "relaxed from COD 1523506", "contact_space_group": "P6_3/mmc", "spin": "none, so any magnetic order is left out", "terminating_element": null, "segregated_element": null, "method": "Periodic cells of alternating semiconductor and contact, each with two interfaces and its own orientation of the contact, which takes the strain. The learned potential PET-MAD chose each cell's endings and arrangement. Our DFT code then relaxed all but the semiconductor's middle in r²SCAN (PAW, 480 eV). A barrier joins r²SCAN's Fermi level to the bulk's HSE06 band edges through the electrostatic potential in that middle, with spin–orbit coupling in the valence edge. It is the named face's, and the interface energy is the mean of that face's and the opposite one's. The interface energy is against the bulk semiconductor and the strained contact, whose strain energy is the learned potential's, at the chemical potentials given, which are in the middle of any range that is left free, and against the pure element for any added atoms. That with no reservoir has each cell at the potentials that favour it least, of those that the two crystals allow. A relaxation has settled once its forces are under 0.12 eV/Å and the next step promises under 0.03 eV, or once they are under 0.35 eV/Å and two steps have gained under 0.03 eV.", "check_against_measurements": {"summary": "This method failed its comparison with measurements on such contacts. Against 47 published barriers of cleanly laid contacts on III–V crystals, nearly all pure metals and two on an antimony-covered face, it was 0.30 eV off (root mean square), and 0.19 eV too low on average. The difference between two contacts on one crystal was 0.22 eV off, which is worse than the 0.17 eV of predicting none, though the difference between two semiconductors under one metal did beat that. These compounds, the ordered alloys and interface energies are unchecked. So these values are this method's, and aren't known to be a real contact's.", "properties": {}}, "notes": ["with one cell, the barrier is that of the arrangement found, and another search could give a different one", "on this polar face the barrier is rough, as the potential's slope in the semiconductor's middle is followed in a straight line to the face", "every interface is clean and at 0 K; the search lets the outer 3 to 4 Å of each crystal mix, which for a reactive metal can take up most or all of the contact, as that may be only 11 Å thick", "the search is short and can miss the lowest arrangement, and the barriers have no image lowering or band bending", "the k-mesh is shifted to leave out the zone's centre, so states at a band's very edge aren't sampled; a negative barrier means that the Fermi level lies in the band, and its size is rough", "VASP supplied the band edges' small steps from the k-mesh to the true extrema, and the spin–orbit shift", "the search could add or remove outer atoms, so the element that meets the contact needn't be the one that usually ends this face", "the comparison with measurements above has no II–VI crystal; in a separate one, electron barriers on ZnS, ZnTe and CdTe were nearly 0.4 eV too low"], "caution": "Some of these results are doubtful; see the notes after them.", "electron_barrier_eV": 0.09, "hole_barrier_eV": 1.32, "hse06_band_gap_eV": 1.41, "interface_energy_J_per_m2": 0.85, "interface_energy_with_no_reservoir_J_per_m2": 1.23, "values_are": "means over the cells", "cells_without_a_result": 0, "barrier_standard_error_eV": 0.14, "barrier_standard_error_is": "from the 0.14 eV by which such a contact's cells usually scatter", "chemical_potentials_against_the_elements_eV": {"Cd": -0.76, "Se": -0.76, "Hf": -1.78, "Pd": -0.59}, "cells": [{"contact_face": "(0001)", "contact_strains_percent": [2.3, 2.3], "area_angstrom2": 114.5, "formula": "Cd48Hf28Pd84Se55", "electron_barrier_eV": 0.09, "hole_barrier_eV": 1.32, "interface_energy_J_per_m2": 0.85, "rough_electron_barrier_at_the_opposite_face_eV": 0.3, "k_mesh": [4, 4, 1], "largest_force_eV_per_angstrom": 0.068, "relaxation_settled": true, "thickest_mixed_layer_angstrom": 0.0, "contact_atoms": 112, "contact_atoms_over_3.6_angstrom_from_the_semiconductors": 80, "structure_from_the_learned_potential": {"lattice_angstrom": [[-2.173, 11.292, 0.0], [-8.692, -7.528, 0.0], [2.459, -0.139, 41.912]], "species": ["Pd", "Pd", "Pd", "Pd", "Pd", "Pd", "Pd", "Pd", "Pd", "Pd", "Pd", "Hf", "Pd", "Hf", "Hf", "Hf", "Hf", "Hf", "Hf", "Pd", "Pd", "Hf", "Pd", "Pd", "Pd", "Pd", "Pd", "Pd", "Pd", "Pd", "Pd", "Pd", "Se", "Se", "Se", "Se", "Se", "Se", "Cd", "Cd", "Cd", "Cd", "Cd", "Cd", "Se", "Se", "Se", "Se", "Se", "Se", "Se", "Cd", "Cd", "Cd", "Cd", "Cd", "Cd", "Cd", "Se", "Se", "Se", "Se", "Se", "Se", "Se", "Cd", "Cd", "Cd", "Cd", "Cd", "Cd", "Cd", "Se", "Se", "Se", "Se", "Se", "Se", "Se", "Cd", "Cd", "Cd", "Cd", "Cd", "Cd", "Cd", "Se", "Se", "Se", "Se", "Se", "Se", "Se", "Cd", "Cd", "Cd", "Cd", "Cd", "Cd", "Cd", "Se", "Se", "Se", "Se", "Se", "Se", "Se", "Cd", "Cd", "Cd", "Cd", "Cd", "Cd", "Cd", "Se", "Se", "Se", "Se", "Se", "Se", "Se", "Cd", "Cd", "Cd", "Cd", "Cd", "Cd", "Cd", "Se", "Se", "Se", "Se", "Se", "Se", "Se", "Pd", "Pd", "Hf", "Hf", "Hf", "Pd", "Pd", "Pd", "Pd", "Pd", "Pd", "Pd", "Pd", "Pd", "Pd", "Hf", "Hf", "Hf", "Hf", "Hf", "Pd", "Pd", "Pd", "Pd", "Pd", "Pd", "Pd", "Pd", "Pd", "Pd", "Pd", "Pd", "Pd", "Pd", "Pd", "Pd", "Pd", "Pd", "Pd", "Pd", "Pd", "Pd", "Pd", "Pd", "Hf", "Hf", "Hf", "Hf", "Hf", "Hf", "Hf", "Hf", "Pd", "Pd", "Pd", "Pd", "Pd", "Pd", "Pd", "Pd", "Pd", "Pd", "Pd", "Pd", "Pd", "Pd", "Pd", "Pd", "Pd", "Pd", "Pd", "Pd", "Pd", "Pd", "Pd", "Pd", "Hf", "Hf", "Hf", "Hf"], "cartesian_positions_angstrom": [[-9.106, -3.068, -16.866], [-4.243, -1.986, -16.841], [-6.46, -3.981, -16.821], [-3.231, 5.449, -16.799], [-5.869, 6.388, -16.788], [-4.812, 0.757, -16.797], [-7.614, 1.702, -16.78], [-9.693, -0.138, -16.781], [-8.607, -5.837, -16.772], [-5.372, 3.614, -16.775], [-2.111, -0.159, -16.77], [-6.977, -1.134, -16.76], [-10.225, 2.632, -16.676], [-2.644, 2.641, -16.711], [-3.707, 8.284, -16.672], [-8.082, 4.484, -16.629], [-1.537, 5.738, -14.789], [-4.802, -3.609, -14.754], [-5.976, 2.037, -14.708], [-7.513, -2.666, -14.584], [-2.743, -1.798, -14.566], [-0.516, 0.15, -14.524], [-0.982, 3.069, -14.547], [-5.368, -0.799, -14.528], [-8.019, 0.107, -14.517], [-3.671, 3.913, -14.512], [-3.157, 1.093, -14.517], [-6.927, -5.476, -14.505], [-4.275, 6.709, -14.477], [-6.416, 4.792, -14.478], [-2.124, 8.618, -14.422], [-8.636, 2.903, -14.213], [-8.595, -5.602, -12.55], [-6.864, -1.305, -12.542], [-4.527, 2.442, -12.511], [-6.93, 6.411, -12.47], [-2.235, 6.557, -12.422], [-1.877, -1.064, -12.359], [-2.007, 3.756, -12.0], [-7.103, 3.596, -11.961], [-8.603, 0.759, -11.889], [-4.423, -0.222, -11.814], [-4.661, 7.631, -11.764], [-10.029, 3.198, -11.662], [-2.141, 3.754, -9.362], [-6.535, 3.804, -9.366], [-8.671, 0.04, -9.313], [-4.368, -0.023, -9.213], [-6.555, -3.728, -9.543], [-10.784, 3.747, -9.191], [-4.421, 7.505, -9.168], [-8.571, -4.94, -8.439], [-2.163, 6.278, -8.451], [-6.555, -1.387, -8.416], [-8.6, 2.494, -8.346], [-2.136, -1.254, -8.412], [-4.35, 2.544, -8.45], [-6.736, 6.338, -8.413], [-8.692, -5.018, -5.757], [-2.173, 6.273, -5.757], [-6.519, -1.255, -5.757], [-8.692, 2.509, -5.757], [-2.173, -1.255, -5.757], [-4.346, 2.509, -5.757], [-6.519, 6.273, -5.757], [-6.519, -3.764, -4.877], [-8.692, 0.0, -4.877], [-4.346, 0.0, -4.877], [-6.519, 3.764, -4.877], [0.0, 0.0, -4.877], [-2.173, 3.764, -4.877], [-4.346, 7.528, -4.877], [-6.519, -3.764, -2.212], [-8.692, 0.0, -2.212], [-4.346, 0.0, -2.212], [-6.519, 3.764, -2.212], [0.0, 0.0, -2.212], [-2.173, 3.764, -2.212], [-4.346, 7.528, -2.212], [-8.692, -5.018, -1.332], [-2.173, 6.273, -1.332], [-6.519, -1.255, -1.332], [-8.692, 2.509, -1.332], [-2.173, -1.255, -1.332], [-4.346, 2.509, -1.332], [-6.519, 6.273, -1.332], [-8.692, -5.018, 1.332], [-2.173, 6.273, 1.332], [-6.519, -1.255, 1.332], [-8.692, 2.509, 1.332], [-2.173, -1.255, 1.332], [-4.346, 2.509, 1.332], [-6.519, 6.273, 1.332], [-6.519, -3.764, 2.212], [-8.692, 0.0, 2.212], [-4.346, 0.0, 2.212], [-6.519, 3.764, 2.212], [0.0, 0.0, 2.212], [-2.173, 3.764, 2.212], [-4.346, 7.528, 2.212], [-6.519, -3.764, 4.877], [-8.692, 0.0, 4.877], [-4.346, 0.0, 4.877], [-6.519, 3.764, 4.877], [0.0, 0.0, 4.877], [-2.173, 3.764, 4.877], [-4.346, 7.528, 4.877], [-8.692, -5.018, 5.757], [-2.173, 6.273, 5.757], [-6.519, -1.255, 5.757], [-8.692, 2.509, 5.757], [-2.173, -1.255, 5.757], [-4.346, 2.509, 5.757], [-6.519, 6.273, 5.757], [-8.69, -5.036, 8.435], [-2.176, 6.206, 8.41], [-6.518, -1.254, 8.421], [-8.684, 2.473, 8.437], [-2.179, -1.262, 8.427], [-4.398, 2.497, 8.426], [-6.501, 6.299, 8.465], [-8.726, -0.039, 9.24], [0.0, -0.031, 9.24], [-4.356, -0.014, 9.257], [-2.188, 3.704, 9.263], [-6.527, -3.764, 9.273], [-6.533, 3.781, 9.291], [-4.305, 7.521, 9.296], [-3.47, 7.814, 11.836], [-2.679, 3.554, 11.879], [-10.603, 3.807, 11.899], [-6.648, -3.392, 11.91], [-8.602, -0.388, 11.91], [-4.117, 0.154, 11.93], [-6.97, 4.011, 11.941], [-1.796, 6.658, 13.651], [-2.404, 9.454, 13.676], [-3.426, 1.895, 13.744], [-8.843, 3.746, 13.784], [-7.752, -1.934, 13.787], [-3.941, 4.776, 13.804], [-5.019, -2.914, 13.837], [-2.942, -1.022, 13.847], [-1.159, 3.857, 13.847], [-6.616, 5.643, 13.86], [-5.698, -0.11, 13.856], [-7.216, -4.867, 13.869], [-8.312, 1.097, 13.856], [-5.995, 2.784, 13.869], [-0.883, 1.012, 13.875], [-4.596, 7.504, 14.075], [-9.974, 0.654, 15.921], [-4.541, -1.272, 16.011], [-5.569, 4.383, 16.012], [-8.874, -5.01, 16.031], [-10.519, 3.425, 16.051], [-9.425, -2.167, 16.058], [-3.368, 6.236, 16.079], [-2.884, 3.45, 16.082], [-3.948, 9.148, 16.082], [-7.236, -0.3, 16.085], [-5.079, 1.546, 16.09], [-6.706, -3.163, 16.107], [-8.335, 5.307, 16.114], [-7.748, 2.492, 16.099], [-2.36, 0.621, 16.102], [-6.257, 7.179, 16.16], [-7.244, -4.716, 18.363], [-2.899, -0.948, 18.336], [-8.332, 0.918, 18.331], [-3.976, 4.708, 18.344], [-6.701, 5.61, 18.362], [-2.346, 9.386, 18.333], [-5.604, -0.002, 18.348], [-1.259, 3.768, 18.338], [-6.156, 2.815, 18.353], [-1.796, 6.593, 18.332], [-5.072, -2.826, 18.367], [-0.709, 0.925, 18.339], [-8.885, 3.739, 18.351], [-4.525, 7.519, 18.358], [-7.786, -1.89, 18.347], [-3.438, 1.884, 18.347], [-5.613, -4.413, 20.607], [-1.259, -0.637, 20.594], [-6.707, 1.253, 20.601], [-2.352, 5.019, 20.61], [-5.072, 5.934, 20.604], [-9.417, 2.162, 20.6], [-3.99, 0.294, 20.6], [-8.342, -3.475, 20.61], [-7.229, 4.064, 20.615], [-2.869, 7.839, 20.604], [-6.139, -1.568, 20.605], [-1.794, 2.196, 20.591], [-4.544, 3.15, 20.614], [-8.882, -0.618, 20.607], [-3.443, -2.502, 20.596], [-7.801, -6.281, 20.608], [-6.172, 2.826, 22.89], [-1.793, 6.59, 22.868], [-5.051, -2.833, 22.842], [-0.734, 0.938, 22.856], [-7.253, -4.736, 22.853], [-2.9, -0.944, 22.846], [-8.333, 0.944, 22.888], [-4.001, 4.704, 22.879], [-6.689, 5.617, 22.866], [-2.324, 9.406, 22.866], [-5.612, -0.015, 22.861], [-1.276, 3.735, 22.869], [-8.871, 3.752, 22.874], [-4.514, 7.522, 22.829], [-7.789, -1.892, 22.831], [-3.456, 1.88, 22.838]]}, "structure_relaxed_in_r2scan": {"lattice_angstrom": [[-2.173, 11.292, 0.0], [-8.692, -7.528, 0.0], [2.45, -0.146, 41.911]], "species": ["Pd", "Pd", "Pd", "Pd", "Pd", "Pd", "Pd", "Pd", "Pd", "Pd", "Pd", "Hf", "Pd", "Hf", "Hf", "Hf", "Hf", "Hf", "Hf", "Pd", "Pd", "Hf", "Pd", "Pd", "Pd", "Pd", "Pd", "Pd", "Pd", "Pd", "Pd", "Pd", "Se", "Se", "Se", "Se", "Se", "Se", "Cd", "Cd", "Cd", "Cd", "Cd", "Cd", "Se", "Se", "Se", "Se", "Se", "Se", "Se", "Cd", "Cd", "Cd", "Cd", "Cd", "Cd", "Cd", "Se", "Se", "Se", "Se", "Se", "Se", "Se", "Cd", "Cd", "Cd", "Cd", "Cd", "Cd", "Cd", "Se", "Se", "Se", "Se", "Se", "Se", "Se", "Cd", "Cd", "Cd", "Cd", "Cd", "Cd", "Cd", "Se", "Se", "Se", "Se", "Se", "Se", "Se", "Cd", "Cd", "Cd", "Cd", "Cd", "Cd", "Cd", "Se", "Se", "Se", "Se", "Se", "Se", "Se", "Cd", "Cd", "Cd", "Cd", "Cd", "Cd", "Cd", "Se", "Se", "Se", "Se", "Se", "Se", "Se", "Cd", "Cd", "Cd", "Cd", "Cd", "Cd", "Cd", "Se", "Se", "Se", "Se", "Se", "Se", "Se", "Pd", "Pd", "Hf", "Hf", "Hf", "Pd", "Pd", "Pd", "Pd", "Pd", "Pd", "Pd", "Pd", "Pd", "Pd", "Hf", "Hf", "Hf", "Hf", "Hf", "Pd", "Pd", "Pd", "Pd", "Pd", "Pd", "Pd", "Pd", "Pd", "Pd", "Pd", "Pd", "Pd", "Pd", "Pd", "Pd", "Pd", "Pd", "Pd", "Pd", "Pd", "Pd", "Pd", "Pd", "Hf", "Hf", "Hf", "Hf", "Hf", "Hf", "Hf", "Hf", "Pd", "Pd", "Pd", "Pd", "Pd", "Pd", "Pd", "Pd", "Pd", "Pd", "Pd", "Pd", "Pd", "Pd", "Pd", "Pd", "Pd", "Pd", "Pd", "Pd", "Pd", "Pd", "Pd", "Pd", "Hf", "Hf", "Hf", "Hf"], "cartesian_positions_angstrom": [[-9.098, -3.058, -16.851], [-4.23, -1.986, -16.83], [-6.438, -3.97, -16.8], [-3.2, 5.449, -16.79], [-5.859, 6.394, -16.776], [-4.81, 0.76, -16.798], [-7.598, 1.714, -16.767], [-9.688, -0.142, -16.767], [-8.596, -5.828, -16.757], [-5.355, 3.62, -16.76], [-2.097, -0.164, -16.762], [-6.968, -1.139, -16.775], [-10.21, 2.635, -16.678], [-2.631, 2.636, -16.713], [-3.7, 8.303, -16.687], [-8.074, 4.506, -16.626], [-1.501, 5.736, -14.733], [-4.782, -3.593, -14.707], [-5.939, 2.02, -14.674], [-7.51, -2.661, -14.59], [-2.727, -1.786, -14.557], [-0.49, 0.152, -14.504], [-0.97, 3.06, -14.551], [-5.364, -0.823, -14.528], [-8.003, 0.117, -14.522], [-3.662, 3.909, -14.532], [-3.17, 1.082, -14.533], [-6.947, -5.488, -14.497], [-4.241, 6.716, -14.526], [-6.402, 4.823, -14.486], [-2.109, 8.627, -14.433], [-8.617, 2.905, -14.225], [-8.633, -5.616, -12.496], [-6.88, -1.3, -12.525], [-4.483, 2.449, -12.493], [-7.08, 6.387, -12.454], [-2.278, 6.569, -12.41], [-1.832, -1.109, -12.318], [-2.0, 3.779, -12.023], [-7.075, 3.581, -11.984], [-8.67, 0.75, -11.934], [-4.398, -0.239, -11.886], [-4.758, 7.59, -11.836], [-10.021, 3.23, -11.632], [-2.145, 3.76, -9.366], [-6.532, 3.796, -9.369], [-8.683, 0.043, -9.33], [-4.371, -0.026, -9.251], [-6.561, -3.725, -9.515], [-10.79, 3.742, -9.148], [-4.44, 7.496, -9.212], [-8.585, -4.944, -8.44], [-2.176, 6.285, -8.462], [-6.555, -1.37, -8.425], [-8.598, 2.488, -8.345], [-2.158, -1.268, -8.424], [-4.346, 2.531, -8.459], [-6.731, 6.334, -8.416], [-8.692, -5.018, -5.757], [-2.173, 6.273, -5.757], [-6.519, -1.255, -5.757], [-8.692, 2.509, -5.757], [-2.173, -1.255, -5.757], [-4.346, 2.509, -5.757], [-6.519, 6.273, -5.757], [-6.519, -3.764, -4.877], [-8.692, 0.0, -4.877], [-4.346, 0.0, -4.877], [-6.519, 3.764, -4.877], [0.0, 0.0, -4.877], [-2.173, 3.764, -4.877], [-4.346, 7.528, -4.877], [-6.519, -3.764, -2.212], [-8.692, 0.0, -2.212], [-4.346, 0.0, -2.212], [-6.519, 3.764, -2.212], [0.0, 0.0, -2.212], [-2.173, 3.764, -2.212], [-4.346, 7.528, -2.212], [-8.692, -5.018, -1.332], [-2.173, 6.273, -1.332], [-6.519, -1.255, -1.332], [-8.692, 2.509, -1.332], [-2.173, -1.255, -1.332], [-4.346, 2.509, -1.332], [-6.519, 6.273, -1.332], [-8.692, -5.018, 1.332], [-2.173, 6.273, 1.332], [-6.519, -1.255, 1.332], [-8.692, 2.509, 1.332], [-2.173, -1.255, 1.332], [-4.346, 2.509, 1.332], [-6.519, 6.273, 1.332], [-6.519, -3.764, 2.212], [-8.692, 0.0, 2.212], [-4.346, 0.0, 2.212], [-6.519, 3.764, 2.212], [0.0, 0.0, 2.212], [-2.173, 3.764, 2.212], [-4.346, 7.528, 2.212], [-6.519, -3.764, 4.877], [-8.692, 0.0, 4.877], [-4.346, 0.0, 4.877], [-6.519, 3.764, 4.877], [0.0, 0.0, 4.877], [-2.173, 3.764, 4.877], [-4.346, 7.528, 4.877], [-8.692, -5.018, 5.757], [-2.173, 6.273, 5.757], [-6.519, -1.255, 5.757], [-8.692, 2.509, 5.757], [-2.173, -1.255, 5.757], [-4.346, 2.509, 5.757], [-6.519, 6.273, 5.757], [-8.686, -5.045, 8.427], [-2.183, 6.206, 8.396], [-6.529, -1.259, 8.406], [-8.681, 2.483, 8.422], [-2.179, -1.266, 8.412], [-4.387, 2.502, 8.415], [-6.504, 6.3, 8.446], [-8.731, -0.029, 9.229], [-0.004, -0.04, 9.259], [-4.364, -0.015, 9.239], [-2.172, 3.707, 9.274], [-6.528, -3.768, 9.284], [-6.524, 3.78, 9.288], [-4.316, 7.518, 9.312], [-3.494, 7.781, 11.825], [-2.678, 3.509, 11.88], [-10.565, 3.783, 11.901], [-6.641, -3.372, 11.904], [-8.643, -0.387, 11.873], [-4.113, 0.115, 11.892], [-6.946, 4.069, 11.921], [-1.788, 6.648, 13.712], [-2.408, 9.449, 13.698], [-3.466, 1.845, 13.71], [-8.799, 3.734, 13.783], [-7.772, -1.894, 13.753], [-3.949, 4.771, 13.798], [-5.012, -2.891, 13.849], [-2.926, -0.997, 13.855], [-1.162, 3.854, 13.851], [-6.63, 5.643, 13.873], [-5.675, -0.083, 13.864], [-7.219, -4.854, 13.868], [-8.299, 1.068, 13.859], [-6.032, 2.8, 13.88], [-0.873, 1.015, 13.874], [-4.628, 7.504, 14.036], [-9.968, 0.638, 15.92], [-4.53, -1.261, 16.01], [-5.578, 4.382, 16.014], [-8.868, -5.026, 16.011], [-10.52, 3.427, 16.055], [-9.431, -2.181, 16.064], [-3.391, 6.237, 16.082], [-2.887, 3.456, 16.078], [-3.955, 9.136, 16.087], [-7.234, -0.294, 16.086], [-5.088, 1.55, 16.089], [-6.704, -3.158, 16.1], [-8.33, 5.317, 16.113], [-7.745, 2.478, 16.105], [-2.351, 0.616, 16.098], [-6.252, 7.184, 16.159], [-7.242, -4.71, 18.361], [-2.894, -0.942, 18.343], [-8.329, 0.924, 18.345], [-3.973, 4.705, 18.347], [-6.704, 5.622, 18.365], [-2.345, 9.394, 18.332], [-5.609, 0.002, 18.356], [-1.262, 3.769, 18.337], [-6.153, 2.816, 18.36], [-1.798, 6.59, 18.332], [-5.079, -2.822, 18.368], [-0.711, 0.928, 18.339], [-8.874, 3.742, 18.324], [-4.52, 7.521, 18.33], [-7.788, -1.879, 18.313], [-3.441, 1.881, 18.316], [-5.612, -4.414, 20.596], [-1.255, -0.639, 20.58], [-6.703, 1.256, 20.595], [-2.352, 5.015, 20.596], [-5.071, 5.931, 20.612], [-9.416, 2.16, 20.607], [-3.99, 0.287, 20.613], [-8.343, -3.48, 20.614], [-7.216, 4.07, 20.622], [-2.858, 7.84, 20.606], [-6.13, -1.565, 20.61], [-1.784, 2.194, 20.599], [-4.546, 3.157, 20.619], [-8.886, -0.611, 20.614], [-3.448, -2.496, 20.598], [-7.799, -6.271, 20.61], [-6.166, 2.828, 22.902], [-1.794, 6.589, 22.88], [-5.057, -2.838, 22.851], [-0.728, 0.932, 22.865], [-7.244, -4.734, 22.861], [-2.893, -0.947, 22.852], [-8.324, 0.948, 22.897], [-3.988, 4.707, 22.89], [-6.696, 5.626, 22.876], [-2.333, 9.417, 22.865], [-5.618, -0.001, 22.879], [-1.279, 3.749, 22.878], [-8.863, 3.753, 22.876], [-4.51, 7.525, 22.839], [-7.78, -1.887, 22.834], [-3.451, 1.88, 22.849]]}}], "notes_on_the_results": {"notes": ["in cell 1 the two interfaces together are rich in the semiconductor's anions, as the search could choose among a face's endings and add atoms; a real contact with fewer to draw on could have another barrier", "at electron barriers under 0.16 eV the Fermi level is inside r²SCAN's own conduction band, whose electrons may hold the barrier up", "the search could add or remove atoms at the chemical potentials given, as if from a reservoir, and the interface energy includes what that gained; had the two crystals been their only source, with pure elements left over, the same cells would give 1.23 J/m², or less if those elements reacted in turn", "the calculated gap is 0.2 to 0.4 eV narrower than the measured one"]}, "run_times": ["structure search with the learned potential PET-MAD (215 atoms): 1,015 s on 16 vCPUs (Intel Xeon).", "r²SCAN relaxation in our DFT code (215 atoms): 303 s on 60 vCPUs (AMD EPYC).", "r²SCAN single point in our DFT code (215 atoms): 5,175 s on 60 vCPUs (Intel Xeon)."]}